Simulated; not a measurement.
{"formula": "Ag4Co2F9", "space_group": "C2/c", "property": "magnetic ground state among collinear orders", "method": {"name": "r²SCAN+U (U = 2.3 eV on Co)", "program": "dft", "known_error": "On oxides and halides with a U in our tests, it told rightly whether a magnet has a net moment or is an antiferromagnet in 158 of 184, missed measured ordered moments by 0.3 μB on average, and gave an order to 10 of 11 that really have none. Its competing phases and elements may have used any of our builds. Put on one zero, their energies agreed within 0.13 meV per atom in nine of ten, but about one magnetic run in fifty ended in another state."}, "notes": ["The moments are spins alone, and a site's is that within a sphere whose radius is about 0.4 of its atom's shortest bond.", "A label such as Ag1 counts that element's sites, in the structure's order."], "caution": "Some of these results are doubtful; see the notes after them.", "values": {"magnetic_order": "ferromagnetic", "kind_of_order_is_decided_in_this_method": false, "net_moment_μB_per_formula_unit": 7.0, "magnetisation_T": 0.38, "site_moments_μB": {"Ag1": 0.08, "Ag2": 0.11, "Co": 2.75, "F2": 0.08, "F5": 0.07, "F4": 0.07, "F3": 0.08, "F1": 0.07}, "spin_polarisation_at_fermi_level_percent": -100, "whole_band_gap_of_the_insulating_spin_eV": 1.97, "list_of_orders": [{"order": "parallel spins", "energy_meV_per_magnetic_atom": 0}, {"order": "spins opposed in none of the Co–Co pairs at 2.95 Å, none at 4.24 Å and all at 5.87 Å", "energy_meV_per_magnetic_atom": 4.1}, {"order": "spins opposed in none of the Co–Co pairs at 2.95 Å, all at 4.24 Å and none at 5.87 Å", "energy_meV_per_magnetic_atom": 5.4}, {"order": "spins opposed in all of the Co–Co pairs at 2.95 Å, none at 4.24 Å and all at 5.87 Å", "energy_meV_per_magnetic_atom": 10.3}]}, "structure": {"cell": {"a": 10.217, "b": 5.782, "c": 14.356, "beta": 91.43}, "sites": [["Ag", "8f", 0.167, 0.0259, 0.1966], ["Ag", "8f", 0.1741, 0.0024, 0.4823], ["Co", "8f", 0, 0.4737, 0.8526], ["F", "4e", 0, 0.2689, 0.25], ["F", "8f", 0.0103, 0.1836, 0.5793], ["F", "8f", 0.1239, 0.3385, 0.7531], ["F", "8f", 0.1486, 0.3593, 0.0974], ["F", "8f", 0.1572, 0.386, 0.4082]], "relaxed_in": "r²SCAN+U (U = 2.3 eV on Co)", "starting_structure": "a calculated one from the Alexandria database"}, "ground_state": {"method": "r²SCAN+U", "program": "dft", "energy_above_hull_meV_per_atom": 56}, "notes_on_the_results": {"notes": ["By their coarse meshes of k-points, the list's energies can be several meV off.", "The polarisation is averaged over about 0.1 eV, and is negative since it favours the minority spin.", "The crystal's relaxation began in space group P-1 with 30 atoms in the primitive cell, and ended within 0.03 Å of the higher symmetry of space group C2/c.", "The magnetic order is undecided, since the lowest states are too close to rank with confidence. One of them has opposed spins and no net moment, and the values are for another.", "No state is clearly lower than this one, of those found from 17 collinear starts. The list's distances and energies, per Co, are from rougher runs with fewer k-points, on the structure relaxed from parallel spins. With the two compared states relaxed and with the full k-points, the best other state lies 2.1 meV per Co lower. That is so slight that parallel spins are shown by convention. The list leaves out further states, from +12.2 up.", "The best other state has relaxed into a structure that differs from the ground state's by a strain of up to 1.2% and shifts of up to 0.12 Å. A start with parallel spins that is relaxed from there reaches no clearly lower form.", "The electrons with a U may settle in several states, and this is the lowest that a search found in this cell.", "The ground state's Fermi level lies about 0.2 eV below a gap of about 1.6 eV, with 2 holes between them for every 30 atoms. It is a half-metal, with its gap in the majority spin.", "The crystal comes out as a metal with its U, which suits insulators: a U favours moments, and an order of charges or orbitals that would open a gap can be missed."]}}